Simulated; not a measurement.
{"formula": "VTe4", "space_group": "P4/nbm", "property": "electric field gradients and quadrupole couplings", "method": {"name": "r²SCAN+rVV10", "program": "dft", "known_error": "In our tests on 74 crystals, none a known magnet or with a U, 83 quadrupole couplings lay typically 10% from the measured ones, but small ones can be far off, and in four salts with nearly degenerate d orbitals Fe's Mössbauer splittings were mostly 1.6 to 3 times too large."}, "notes": ["The gradients are for atoms at rest. Vzz is the tensor's principal value of largest size. A coupling is the size of eQVzz/h, for the isotope's tabulated quadrupole moment Q (Stone, IAEA, INDC(NDS)-0833, 2021).", "Spin–orbit coupling is left out, which can move the gradients at and beside Te. In our tests it moved some heavy elements' by next to nothing, and Bi's in Bi₂Se₃ by over half.", "The gradients are those of the magnetic state, whose order, uneven filling of the orbitals or slight distortion can give a site a gradient or an asymmetry that the structure's symmetry forbids. Where it makes a site's atoms differ, the largest is given. An NQR line leaves out the hyperfine field of that order, which would split it.", "The remaining notes are on the crystal's structure and ground state.", "r²SCAN+rVV10 can give a metal moments that are too large, or that the real one lacks, and can choose the wrong order."], "caution": "Some of these results are doubtful; see the notes after them.", "structure": {"origin_choice": 2, "cell": {"a": 6.281, "c": 7.194}, "sites": [["V", "2a", 0.25, 0.25, 0], ["Te", "8m", 0.0892, 0.9108, 0.2293]], "relaxed_in": "r²SCAN+rVV10", "starting_structure": "a calculated one from the Alexandria database"}, "values": {"sites": {"V": {"Vzz_1e21_V_per_m2": -1.52, "asymmetry": 0.0, "Vzz_axis": "along c", "isotope": "51V", "quadrupole_coupling_size_MHz": 1.91, "highest_NQR_line_MHz": 0.41}, "Te": {"Vzz_1e21_V_per_m2": 48.8, "asymmetry": 0.9}}}, "ground_state": {"method": "r²SCAN+rVV10", "program": "dft", "energy_above_hull_meV_per_atom": 112, "magnetic_order": "antiferromagnetic", "kind_of_order_is_decided_in_this_method": false}, "notes_on_the_results": {"notes": ["By Löwdin's projections, V's d orbitals hold 3.87 electrons, and dxy + dx²−y² − (dxz + dyz)/2 − dz² is −0.08, with z along the axis of Vzz. These counts move charge from anions to cations, so they compare only between sites with like neighbours, and to about 0.03 electron. A positive imbalance makes Vzz more positive, but uneven p orbitals, which aren't counted, often outweigh it.", "At Te, a coarser mesh of k-points may change the gradient by up to a quarter, or by 0.04 × 10²¹ V/m² where it is small.", "Where the asymmetry is near 1, Vzz's sign and axis say little.", "The remaining notes are on the crystal's structure and ground state.", "Another structure of this formula, one built by analogy in space group P4/mcc, lies 25 meV per atom below the crystal.", "The magnetic order is undecided, since the lowest states are too close to rank with confidence."]}, "run_times": {"this_property": ["r²SCAN+rVV10 single point with electric field gradients, 2 runs (20 atoms, spin-polarised): 37 s (192 k-points) and 66 s (384 k-points) on 16 vCPUs (AMD EPYC).", "r²SCAN+rVV10 single point (20 atoms, 196 k-points, spin-polarised): 42 s on 16 vCPUs (AMD EPYC).", "Together these used 39 vCPU-minutes."]}}